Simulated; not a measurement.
{"material": "amorphous SiO₂/largely crystalline HfO₂ with an oxide layer of Ba, at 3.6×10¹⁴ cations/cm²", "family": "thinner and thicker dipole layers between amorphous silica and largely crystalline hafnia", "design": {"dopant": "Ba", "codopant": null, "share": 50, "cations": 4}, "added_cations_1e14_per_cm2": {"Ba": 3.63}, "method": "Learned potentials made this structure. NEP89 quenched the two films, and PET-MAD relaxed them, and then, with every mass set to 25 u, melted the middle of the stack at 5000 K, held it at 3200 K for 4.5 ps, cooled it to 1400 K in 9 ps and then to 100 K, and relaxed it. r²SCAN at 500 eV (PAW, Γ point, dipole correction) then relaxed it for up to 12 steps, towards 0.12 eV/Å. Atoms tagged 0 stayed where the potentials put them, and those tagged 2 moved as one body. The undoped stacks' and crystalline oxides' values were calculated beforehand in the DFT code, with the same PAW files. A threshold shift is the vacuum step of a blank, which is the same stack with a layer of HfO₂, less this stack's. The blank's layer has as many cations as this one. What HSE06 adds to the blank is taken from a blank with eight. No cell was tested for whether bonds still join the silica to the hafnia.", "check_against_measurements": "At this dose the method failed its check. With La, Al and Y, mean shifts from the blank were 0.165 V off, where predicting no shift gives 0.166, though the three came out in the measured order. From the stack with no layer, which wasn't the check's zero, they were 0.05 V off. The measured values were interpolated or scaled from other doses, and the other elements and quantities are unchecked at this one. No measured shift was compared for Ba.", "limits": "There is no silicon channel, gate metal or fixed charge, and the layer was put at the interface by hand. The potentials have no explicit long-range electrostatics. PET-MAD's energies favour large dipoles more than r²SCAN's do, so it probably exaggerates differences between layers. The slab's free faces can set its gap. The melt's height is fixed by an assumed volume for each oxide, which the added thickness mostly repeats.", "note": "This is one small glass. Its step scatters from glass to glass by 0.6 to 1.2 V, depending on the layer, so only the mean of many is a prediction. A state's shares are as the DFT code divides it among the atoms, and another division would give other shares.", "zero_of_the_shifts": "The blank only adds HfO₂ to HfO₂, which should shift nothing, yet its vacuum step lies 0.21 ± 0.05 V from that of the stack with no layer, for an unknown cause. So the zero of these shifts is unsure by about that much, and those from the blank were mostly more negative than the measured ones.", "threshold_shift_of_all_cells_V": {"mean": -0.871, "standard_error": 0.087, "cells": 127, "mean_from_the_stack_with_no_layer": -0.658}, "r2SCAN": {"vacuum_step_hafnia_less_silica_eV": -0.768, "slab_gap_eV": 4.174, "highest_filled_state_shares": {"Si": 0.0, "O": 0.94, "Hf": 0.05, "Ba": 0.02}, "lowest_empty_state_shares": {"Si": 0.0, "O": 0.39, "Hf": 0.61, "Ba": 0.0}, "threshold_shift_V": -0.163, "largest_force_left_eV_per_angstrom": 0.12, "dopants": {"Ba": {"effective_coordination_number": 4.7, "oxygen_bond_angstrom": 2.682, "share_of_its_oxygens_on_Si": 0.39, "share_of_its_oxygens_on_Hf": 0.72}}, "Si_O_Si_bridges": 45, "oxygens_on_one_Si": 6, "O_O_bonds": 0}, "structure_from_the_learned_potentials": {"cell_angstrom": [10.5, 10.5, 28.0], "elements": "Si O Si O O Si Si O Si O O O O Si O Si O O O O Si O Si O O Si Si Si O O O O Si O O Si O O O Si O O O Si O Si O O O O O O O Si Si O O O O O O O Si Si Si O Si O O Si O O O Hf O O O Hf Hf O Hf O O O O O O O O O O Hf O O O Hf O O O Hf O O O O O Hf O O O Hf O Hf O Hf Hf O Hf O O O O O Hf Hf O Hf Hf O O O Hf O Hf Hf O O Hf O O O Hf O Hf Hf O Ba Ba Ba O O O Ba", "tags": "00001100011011111111101000011110101011010100110101001100111000000000110012211121221212212221111111212211222122122122121112221111221221122122211111111111", "positions_angstrom": [[4.75, 7.036, 8.539], [2.42, 5.132, 5.794], [0.911, 1.338, 6.058], [9.968, 1.146, 5.289], [8.34, 0.758, 11.912], [7.406, 5.7, 9.208], [4.015, 5.354, 6.171], [6.361, 6.863, 8.749], [9.177, 10.267, 5.722], [10.294, 8.235, 9.768], [5.707, 0.575, 11.777], [8.077, 5.046, 7.892], [10.167, 4.827, 12.055], [4.25, 0.474, 10.941], [6.594, 4.687, 10.164], [0.233, 8.354, 11.319], [1.793, 4.145, 10.652], [0.057, 0.553, 14.218], [4.592, 0.653, 9.342], [2.235, 8.71, 9.204], [1.22, 4.627, 9.177], [4.184, 5.686, 7.78], [3.028, 8.265, 10.555], [8.884, 2.545, 8.004], [4.571, 6.675, 5.383], [6.017, 2.934, 6.146], [1.333, 4.062, 6.387], [6.994, 1.46, 11.314], [1.774, 7.815, 11.54], [4.861, 1.938, 14.354], [3.896, 9.394, 11.275], [9.097, 10.41, 7.362], [0.239, 3.668, 11.094], [2.568, 8.235, 5.402], [3.15, 1.444, 11.438], [8.727, 3.839, 7.031], [0.092, 9.875, 11.836], [7.019, 1.382, 9.682], [7.56, 3.459, 5.942], [9.045, 5.981, 11.712], [10.188, 4.301, 6.394], [6.944, 2.94, 11.959], [1.618, 2.688, 5.552], [0.97, 7.788, 8.755], [1.245, 6.21, 8.956], [9.868, 0.764, 11.382], [4.386, 8.223, 7.479], [0.085, 2.206, 11.732], [6.209, 0.022, 7.398], [9.829, 0.726, 9.773], [0.701, 8.116, 7.22], [10.209, 9.089, 5.202], [10.232, 4.014, 9.575], [3.752, 2.174, 15.44], [6.171, 10.5, 5.768], [0.667, 1.459, 7.658], [8.618, 6.238, 10.173], [5.219, 4.983, 12.479], [4.051, 7.131, 10.006], [5.818, 1.536, 5.307], [7.659, 10.104, 5.192], [1.819, 3.884, 7.908], [4.148, 8.184, 5.856], [5.887, 1.155, 8.508], [1.2, 8.951, 5.916], [4.926, 4.071, 5.754], [9.696, 1.158, 8.248], [5.078, 9.391, 5.267], [9.745, 7.388, 12.211], [6.54, 4.535, 11.803], [1.77, 10.483, 5.928], [5.759, 2.565, 7.717], [1.329, 7.902, 18.816], [4.281, 2.56, 22.383], [0.28, 9.563, 20.795], [9.525, 4.296, 18.318], [1.736, 2.429, 17.515], [10.372, 9.506, 18.669], [6.947, 7.81, 21.281], [4.227, 3.01, 16.785], [4.283, 6.058, 22.382], [3.138, 0.81, 22.805], [6.504, 9.894, 17.011], [5.58, 7.808, 22.753], [3.961, 6.152, 17.414], [0.283, 6.062, 20.795], [5.531, 9.562, 20.797], [9.236, 7.809, 18.917], [0.328, 4.31, 22.75], [8.057, 2.56, 20.992], [8.059, 6.06, 20.99], [8.062, 0.843, 17.44], [6.356, 7.851, 19.014], [7.762, 5.438, 12.513], [6.749, 4.286, 19.16], [5.588, 5.892, 18.641], [7.517, 8.224, 15.1], [3.129, 0.702, 15.878], [8.387, 4.31, 22.803], [10.362, 6.145, 18.447], [5.528, 2.561, 20.796], [3.139, 7.811, 22.804], [9.058, 9.594, 17.057], [1.433, 5.803, 17.092], [0.278, 2.559, 20.792], [9.532, 2.559, 22.38], [3.136, 4.31, 22.808], [2.399, 8.067, 15.307], [5.578, 4.309, 22.752], [9.535, 9.559, 22.383], [6.808, 0.838, 19.152], [9.532, 6.059, 22.38], [0.331, 0.811, 22.752], [5.581, 2.668, 18.573], [1.696, 4.31, 21.279], [2.809, 9.561, 20.993], [5.501, 9.711, 18.706], [5.531, 6.059, 20.795], [9.429, 6.639, 16.656], [1.03, 10.111, 16.938], [1.457, 4.297, 19.202], [8.389, 0.812, 22.807], [4.283, 9.56, 22.382], [6.946, 0.81, 21.282], [6.718, 6.109, 17.05], [2.57, 7.558, 17.087], [7.805, 7.854, 16.954], [3.739, 9.121, 17.89], [2.806, 2.561, 20.994], [2.81, 6.059, 20.993], [2.721, 0.428, 17.853], [5.579, 0.812, 22.754], [1.695, 0.809, 21.278], [2.759, 4.314, 17.655], [4.246, 4.225, 18.976], [8.058, 9.56, 20.999], [1.697, 7.81, 21.279], [1.385, 0.635, 19.272], [8.388, 7.807, 22.807], [0.33, 7.811, 22.751], [6.945, 4.31, 21.279], [6.886, 2.418, 17.043], [0.884, 1.37, 15.644], [0.056, 2.638, 18.676], [4.356, 1.0, 18.799], [10.343, 8.577, 14.725], [3.34, 3.536, 12.65], [5.429, 9.763, 14.453], [9.714, 2.041, 16.638], [9.401, 0.901, 18.944], [2.301, 2.86, 14.973], [8.158, 4.389, 15.909]]}, "structure_after_r2SCAN": {"cell_angstrom": [10.5, 10.5, 28.0], "elements": "Si O Si O O Si Si O Si O O O O Si O Si O O O O Si O Si O O Si Si Si O O O O Si O O Si O O O Si O O O Si O Si O O O O O O O Si Si O O O O O O O Si Si Si O Si O O Si O O O Hf O O O Hf Hf O Hf O O O O O O O O O O Hf O O O Hf O O O Hf O O O O O Hf O O O Hf O Hf O Hf Hf O Hf O O O O O Hf Hf O Hf Hf O O O Hf O Hf Hf O O Hf O O O Hf O Hf Hf O Ba Ba Ba O O O Ba", "tags": "00001100011011111111101000011110101011010100110101001100111000000000110012211121221212212221111111212211222122122122121112221111221221122122211111111111", "positions_angstrom": [[4.75, 7.036, 8.539], [2.42, 5.132, 5.794], [0.911, 1.338, 6.058], [9.968, 1.146, 5.289], [8.315, 0.658, 11.864], [7.408, 5.708, 9.208], [4.015, 5.354, 6.171], [6.361, 6.863, 8.749], [9.177, 10.267, 5.722], [10.343, 8.263, 9.823], [5.64, 0.79, 11.805], [8.077, 5.046, 7.892], [10.091, 4.859, 12.026], [4.213, 0.598, 10.957], [6.581, 4.709, 10.164], [0.261, 8.398, 11.386], [1.753, 4.152, 10.678], [-0.577, 0.823, 14.637], [4.565, 0.761, 9.354], [2.243, 8.716, 9.172], [1.216, 4.622, 9.184], [4.184, 5.686, 7.78], [3.044, 8.336, 10.534], [8.884, 2.545, 8.004], [4.571, 6.675, 5.383], [6.017, 2.934, 6.146], [1.333, 4.062, 6.387], [7.021, 1.469, 11.294], [1.816, 7.886, 11.557], [4.156, 2.216, 14.874], [3.888, 9.5, 11.215], [9.097, 10.41, 7.362], [0.18, 3.692, 11.088], [2.568, 8.235, 5.402], [3.081, 1.515, 11.497], [8.727, 3.839, 7.031], [0.111, 9.928, 11.917], [7.037, 1.336, 9.663], [7.56, 3.459, 5.942], [9.006, 6.049, 11.709], [10.188, 4.301, 6.394], [7.209, 2.968, 11.882], [1.618, 2.688, 5.552], [0.97, 7.788, 8.755], [1.239, 6.207, 8.951], [9.849, 0.767, 11.373], [4.386, 8.223, 7.479], [0.008, 2.233, 11.736], [6.209, 0.022, 7.398], [9.861, 0.716, 9.766], [0.701, 8.116, 7.22], [10.209, 9.089, 5.202], [10.216, 4.019, 9.554], [2.99, 2.579, 15.88], [6.171, 10.5, 5.768], [0.667, 1.459, 7.658], [8.616, 6.283, 10.155], [5.21, 4.692, 12.522], [4.068, 7.183, 10.011], [5.818, 1.536, 5.307], [7.659, 10.104, 5.192], [1.819, 3.884, 7.908], [4.148, 8.184, 5.856], [5.887, 1.155, 8.508], [1.2, 8.951, 5.916], [4.926, 4.071, 5.754], [9.696, 1.158, 8.248], [5.078, 9.391, 5.267], [9.735, 7.433, 12.247], [6.568, 4.49, 11.796], [1.77, 10.483, 5.928], [5.759, 2.565, 7.717], [0.544, 8.37, 19.333], [3.478, 3.049, 22.874], [-0.523, 10.053, 21.286], [8.769, 4.754, 18.792], [0.966, 2.915, 17.926], [9.593, 9.979, 19.156], [6.144, 8.299, 21.771], [3.432, 3.499, 17.181], [3.48, 6.548, 22.873], [2.334, 1.3, 23.296], [5.73, 10.329, 17.498], [4.777, 8.298, 23.244], [3.186, 6.671, 17.928], [-0.52, 6.551, 21.285], [4.728, 10.052, 21.287], [8.456, 8.275, 19.391], [-0.475, 4.799, 23.24], [7.254, 3.049, 21.482], [7.256, 6.55, 21.48], [7.294, 1.304, 17.914], [5.584, 8.334, 19.515], [7.677, 5.563, 12.476], [5.964, 4.769, 19.649], [4.821, 6.383, 19.129], [6.805, 8.662, 15.578], [2.359, 1.128, 16.38], [7.584, 4.8, 23.293], [9.611, 6.612, 18.959], [4.725, 3.051, 21.287], [2.336, 8.3, 23.295], [8.293, 10.065, 17.54], [0.669, 6.29, 17.587], [-0.526, 3.048, 21.283], [8.729, 3.048, 22.87], [2.333, 4.8, 23.298], [1.677, 8.507, 15.768], [4.775, 4.798, 23.243], [8.732, 10.049, 22.874], [6.027, 1.307, 19.63], [8.729, 6.548, 22.871], [-0.472, 1.301, 23.243], [4.814, 3.144, 19.059], [0.893, 4.8, 21.77], [2.006, 10.05, 21.483], [4.721, 10.185, 19.2], [4.728, 6.549, 21.286], [8.697, 7.107, 17.144], [0.291, 10.518, 17.448], [0.685, 4.762, 19.676], [7.586, 1.302, 23.298], [3.48, 10.05, 22.872], [6.143, 1.3, 21.772], [5.966, 6.586, 17.548], [1.783, 8.059, 17.578], [7.072, 8.316, 17.452], [2.956, 9.603, 18.401], [2.003, 3.05, 21.485], [2.007, 6.549, 21.484], [1.944, 0.923, 18.353], [4.776, 1.301, 23.245], [0.892, 1.299, 21.768], [1.997, 4.802, 18.137], [3.477, 4.693, 19.433], [7.255, 10.05, 21.49], [0.894, 8.3, 21.769], [0.589, 1.169, 19.749], [7.586, 8.297, 23.297], [-0.473, 8.301, 23.242], [6.142, 4.8, 21.769], [6.122, 2.89, 17.537], [0.152, 1.74, 16.055], [-0.693, 3.089, 19.141], [3.581, 1.49, 19.275], [9.574, 8.892, 15.024], [3.131, 3.546, 12.879], [4.582, 10.029, 15.07], [8.968, 2.451, 17.071], [8.614, 1.382, 19.421], [1.579, 3.169, 15.244], [7.462, 4.819, 16.46]]}, "run_times": ["melt and quench of 2 cells with the learned potential PET-MAD, 64 runs (152 atoms): 2,449 to 5,325 s each on 4 vCPUs (AMD EPYC, Intel Xeon).", "r²SCAN relaxation, 127 runs (152 atoms): 85 to 1,193 s each on 16 vCPUs (AMD EPYC, Intel Xeon).", "HSE06 single point, 4 runs (152 atoms): 328 to 542 s each on 16 vCPUs (AMD EPYC)."]}